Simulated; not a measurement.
{"formula": "KCuAm2Se4", "space_group": "Cmcm", "property": "Bader charges", "method": {"name": "r²SCAN+rVV10, with Bader's analysis of the density", "program": "our DFT code", "known_error": "In our tests on over 100 crystals, our DFT code's and VASP's mean charges of an element differed by 0.01 e in the median, and by about 0.3 e at most, in perchlorates, where our DFT code's match a calculation with all the electrons."}, "notes": ["Sites are numbered by element in the order of the structure's list, and are given only where an element's atoms differ by 0.05 e or more.", "A Bader charge is not an oxidation state: in a salt it's usually smaller, and in an alloy it also counts how the atoms share the space.", "Our own script averages the atoms' charges, and gives any maximum of the density on a bond between two like atoms of a non-metal or metalloid to those atoms.", "Electrons between the atoms, as in an electride, count as an atom's unless the density has a maximum there.", "The values leave out spin–orbit coupling.", "The remaining notes are on the crystal's structure and ground state.", "Nearly all the compounds of Am from which the hull is built are copies of like elements' compounds, so a missing competing phase is likelier than usual.", "A partly filled 5f shell has several states in r²SCAN, and a calculation can end in one that is up to 0.1 eV per atom above the lowest, with another gap and another ranking of the magnetic orders. In our tests against measurement, r²SCAN bound trivalent americium too weakly, by about 0.8 eV for each Am atom, and tetravalent by 0.4. So it can make americium divalent where it really isn't.", "The ground state's moments on americium are the spins alone, without the orbital moments that spin–orbit coupling brings. In trivalent americium, the usual kind, the orbital moment cancels the spin, so americium may really have no moment.", "r²SCAN puts the filled 5f levels of americium too high and the empty ones too low, which can close a gap, and then makes its magnetic order unreliable.", "r²SCAN+rVV10 can give a metal moments that are too large, or that the real one lacks, and can choose the wrong order."], "caution": "The crystal's structure or ground state is in some doubt; see the notes after the results.", "structure": {"cell": {"a": 4.162, "b": 14.169, "c": 14.31}, "sites": [["K", "4c", 0, 0.1087, 0.25], ["Cu", "4c", 0, 0.8404, 0.25], ["Am", "8f", 0, 0.3657, 0.0604], ["Se", "4a", 0, 0, 0], ["Se", "4c", 0, 0.4322, 0.25], ["Se", "8f", 0, 0.2646, 0.6157]], "relaxed_in": "r²SCAN+rVV10", "starting_structure": "a guess, made by putting other elements into another crystal's structure, with its cell estimated from like compounds, by learned potentials and a fit to DFT's volumes"}, "values": {"mean_charges_e": {"K": 0.82, "Cu": 0.38, "Am": 1.58, "Se": -1.09}, "charges_of_unlike_sites_e": {"Se1": -1.2, "Se2": -0.99, "Se3": -1.08}, "mean_basin_volumes_Å3": {"K": 21.0, "Cu": 14.5, "Am": 21.1, "Se": 33.3}}, "ground_state": {"method": "r²SCAN+rVV10", "program": "our DFT code", "energy_above_hull_meV_per_atom": 0, "magnetic_order": "ferromagnetic"}, "notes_on_the_results": {"notes": ["The remaining notes are on the crystal's structure and ground state.", "Spin–orbit coupling takes the ground state's density of states at the Fermi level from 0.64 to 0.89 per eV per atom. So large a change may come from a sharp peak, and is then unreliable."]}, "run_times": {"this_property": ["Our DFT code, r²SCAN+rVV10 single point with Bader charges (16 atoms, 240 k-points, spin-polarised): 3.1 min on 16 vCPUs (Intel Xeon)."]}}